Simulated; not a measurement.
{"formula": "In2SiS3", "space_group": "P-1", "property": "lattice thermal conductivity", "of": {"temperature_K": 600}, "method": {"name": "the phonons' Boltzmann equation with three-phonon, four-phonon and isotope scattering, and wave-like tunnelling between branches, on forces from r²SCAN+rVV10", "program": "The DFT code, phono3py 4.13 and FourPhonon 1.3, with our own scripts for the force constants", "known_error": "In our tests near 300 K, some in PBEsol, crystals that were too anharmonic for this method or had imaginary modes came out at 0.3 to 4 times the measured value."}, "notes": ["The crystal is taken as perfectly ordered, and any mixing of its elements on one kind of site, as in a solid solution, would usually lower the conductivity, and greatly if their masses differ widely.", "An element's sites are numbered in the order in which the structure lists them.", "Wavevectors q are in the reciprocal axes of the conventional cell."], "caution": "Some of these results are doubtful; see the notes after them.", "values": {"conductivity_W_per_m_K": null}, "structure": {"cell": {"a": 6.379, "b": 6.73, "c": 8.462, "alpha": 107.47, "beta": 94.14, "gamma": 116.65}, "sites": [["In", "2i", 0.0952, 0.361, 0.1767], ["In", "2i", 0.3612, 0.2504, 0.5639], ["Si", "2i", 0.4534, 0.0316, 0.1673], ["S", "2i", 0.1092, 0.9488, 0.2095], ["S", "2i", 0.279, 0.8249, 0.6094], ["S", "2i", 0.4385, 0.728, 0.9718]], "relaxed_in": "r²SCAN+rVV10", "starting_structure": "a guess, made by putting other elements into another crystal's structure, and relaxing or resizing it with learned potentials"}, "ground_state": {"method": "r²SCAN+rVV10", "program": "dft", "energy_above_hull_meV_per_atom": 83, "magnetic_order": "none"}, "notes_on_the_results": {"notes": ["The conductivity isn't settled, since at 600 K the calculated widths of its phonons are on average 29.2% of their frequencies, counting none as over 100%, and we trust this perturbation theory only up to 8%. Without four-phonon scattering, whose calculated rates are unsure once they are so high, the mean width would be 14.7%. The fitted force constants give no imaginary phonon.", "The solution itself came to 0.32 W/(m K), as a mean over directions. That and the figures below may be far off, and count as no values. In our tests, crystals that were too anharmonic mostly came out at 0.4 to 0.9 times their measured conductivities, but CuI at 4 times. The force constants were fitted to the forces in 142 randomly displaced supercells, with Born charges found by perturbation theory with r²SCAN.", "By direction, the solution came to 0.30 W/(m K) along a, 0.26 along b and 0.41 along c, and its principal values are 0.25, 0.30 and 0.41. The lowest lies 15° from the normal to a and c.", "The heat capacity is 1.60 MJ/(m³ K). In displacements as large as classical thermal motion's, the cubic forces are 27% of the harmonic ones. The strongest bonds set that figure, which says little of a loosely held atom. Over all the modes, most of which carry little heat, the phonons' widths are on average 29.2% of their frequencies, and would be 14.7% without four-phonon scattering. Four-phonon collisions make 43% of the scattering of those that carry the heat.", "Half of the heat is carried by phonons below 21 cm⁻¹, and nine tenths below 208, in a spectrum that reaches 569 and whose widest gap runs from 275 to 374. Half is carried by free paths of over 1.6 nm, in modes that hold 0.55% of the heat capacity. Half is carried by phonons that are faster than 1.5 km/s, and half by those that live longer than 1.0 ps. These medians follow whichever modes still carry the heat, so more scattering can raise them.", "By frequency, in steps of 50 cm⁻¹ from zero, the shares of the heat are 68, 8, 6, 6, 6 and 1%, with 5% above 300. By branch, counted from the lowest at each wavevector, the first 6 carry 25, 19, 18, 2, 2 and 2%, and the other 30 together 33%.", "These are the 8 modes with the largest shares of the heat on this mesh of 693 wavevectors, each with its number of equivalent wavevectors, its frequency, speed and lifetime, and their joint share: branch 1 at q = (0, 0, 1/7), ×2, 9 cm⁻¹, 1.9 km/s, 10 ps, 3.5%; branch 3 at q = (1/11, 0, 0), ×2, 15 cm⁻¹, 2.7 km/s, 5.4 ps, 3.4%; branch 3 at q = (0, 1/9, 0), ×2, 16 cm⁻¹, 2.4 km/s, 5.1 ps, 2.6%; branch 3 at q = (0, 0, 1/7), ×2, 20 cm⁻¹, 2.9 km/s, 2.8 ps, 2.3%; branch 1 at q = (1/11, −1/9, 0), ×2, 8 cm⁻¹, 1.5 km/s, 9.9 ps, 2.1%; branch 2 at q = (1/11, −1/9, 0), ×2, 12 cm⁻¹, 1.8 km/s, 6.4 ps, 2.0%; branch 3 at q = (1/11, −1/9, 0), ×2, 17 cm⁻¹, 2.6 km/s, 2.5 ps, 1.7%; branch 1 at q = (1/11, 0, −1/7), ×2, 12 cm⁻¹, 1.7 km/s, 6.2 ps, 1.6%. The modes nearest Γ also stand for the longer waves that the mesh misses, so their shares, and those of the lowest frequencies, depend on the mesh. The four-phonon rates are sampled at random, so the lifetime and share of a mode that is scattered mostly that way can be far off.", "It would be 23% higher without four-phonon scattering, the same with one isotope of each element, and the same by relaxation times. Tunnelling between modes gives 76% of it, or 0.25 W/(m K), which is left out of the shares of the heat above. Our own correction for the longest sound waves, which phono3py's mesh samples poorly, gives 4% of the conductivity. In grains of 100 nm, whose walls scatter every phonon, it is 0.32 W/(m K), or 100% as much. Of the heat in those grains, tunnelling aside, half is carried below 23 cm⁻¹ and nine tenths below 211, and the lowest three branches carry 59%. With the bulk crystal's tunnelling, the conductivity within such a grain is 0.29 W/(m K) along a, 0.26 along b and 0.40 along c. Tunnelling isn't calculated again for the mean values without four-phonon scattering, with one isotope of each element and in grains, but is held at 0.25 W/(m K).", "By the fitted force constants, the lowest optical mode at Γ is 32 cm⁻¹, with 84% of its kinetic energy on In (60% on In1 and 25% on In2) and 12% on S; and the lowest mode of the waves that double the cell, at q = (0, 1/2, 1/2), is 20 cm⁻¹, with 87% of its kinetic energy on In (57% on In1 and 30% on In2) and 11% on S. Under 40 cm⁻¹ the fit can be off by tens of cm⁻¹, and can hide a weak instability.", "At 600 K its phonons are strongly damped. Heat then also shifts their frequencies, which is left out, and can change the value by a third or more.", "A separate calculation of its harmonic spectrum, by frozen waves, found no imaginary mode at its own wavevectors.", "The remaining notes are on the crystal's structure and ground state.", "The crystal's strongest bonds, judged by their lengths, formed layers before its relaxation, and now form a three-dimensional network.", "At its size, the gap in r²SCAN+rVV10 is typically 20 to 40% too narrow, by our tests, and can be under half the real one."]}, "run_times": {"this_property": ["Drawing of randomly displaced supercells: 2 s on 4 vCPUs (AMD EPYC).", "r²SCAN+rVV10 single point, 146 runs: from 7 s (36 atoms, 6 k-points) to 23 s (60 atoms, 12 k-points) on 16 vCPUs, summing to 32 min.", "r²SCAN DFPT permittivity and Born charges with their ground state (12 atoms, 90 k-points, 245-point k-mesh for the density and further k-points of its own for the field's response): 2.7 min on 16 vCPUs (AMD EPYC).", "phono3py and FourPhonon, phonon Boltzmann transport with three-phonon scattering and randomly sampled four-phonon processes, after a fit of force constants to given forces (12 atoms, 693 three-phonon q-points): 7.0 min on 16 vCPUs (Intel Xeon).", "Together these used 11 vCPU-hours."]}}